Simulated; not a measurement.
{"step": "Ir(hfac)* + O* → Ir* + CF3C(O)2CHC(CF3)O*", "abbreviations": {"hfac": "hexafluoroacetylacetonate, C5HO2F6"}, "face": "Ir(111)", "about": "Part of a network of reactions for the thermal atomic layer deposition of Ir on itself. The slab was cut from the crystal at rev-vdW-DF2's lattice (a = 3.859 Å), and is 11.1 Å thick, with its lowest 67% of atoms held. In rev-vdW-DF2's tests of this slab with Cl, CO and an adatom, a finer k-mesh than the energies' moved an energy of adsorption by up to 0.02 eV (1.0%), a wider cell (where the site was the same) by 0.05 eV (2.3%), and more held layers by 0.06 eV (2.9%), where the percentages are of those energies' mean size.", "method": "Plane-wave PAW DFT in our DFT code. rev-vdW-DF2 made the structures and vibrations, from starts that learned potentials proposed, and r²SCAN+rVV10, optB88-vdW and RPBE are single points on those structures. optB88-vdW is close kin to rev-vdW-DF2, so their agreement shows little, and RPBE has no dispersion, so it binds large fragments too weakly. A star marks what is adsorbed. Each fragment is alone in its cell on a clean face, where a film that grows is crowded and rough. Energies are electronic, with no zero-point energy unless they say so. The slab is Ir150, with its lowest 100 atoms held, in a cell of 1.61 nm² by 30 Å, with a dipole correction. Its k-mesh is 2×2 shifted for structures and 3×3 shifted for energies, which are extrapolated from a Gaussian smearing of 0.2 eV. Each energy had a search for lower electronic states. rev-vdW-DF2's also tested for a magnet, and the other methods have spin only where it found one. Wavenumbers are with the slab held still, so by the reduced mass the stretch of a bond to one of its atoms is too low, by up to about half where that atom is much the lighter. Reactants and products are each at their lowest found, and apart, from runs that aren't among those timed here. Atoms count as bonded within 1.22 times the sum of their covalent radii plus 0.1 Å, and hollows of different stacking aren't told apart.", "search": "The learned potential PET-MAD began 64 scans, and refined the lowest, which it also tried at 24 other places. Another learned potential climbed from 32 copies of the lowest tops. DFT tried 2 of the lowest paths, and a lower one may exist. Moves between sites and conformers are taken to be faster than the step. One calculator jumped between all these structures, which is the likely cause of any warning on its trajectory's energy.", "known_errors": ["Against 15 barriers of small molecules on Ru, Rh, Ir and NiAl, derived from measurements (three are those of functionals that match molecular beams, one of them RPBE), the mean absolute error was 0.41 eV (46% of the mean size) in rev-vdW-DF2, 0.50 (55%) in r²SCAN+rVV10, 0.35 (39%) in optB88-vdW and 0.16 (18%) in RPBE. On average rev-vdW-DF2 put the 7 from the gas 0.56 eV (77%) too low, the 5 splittings on the surface 0.29 eV (31%) too low and the 3 recombinations 0.28 eV (22%) too high. In rev-vdW-DF2, 29 differences between them of over 0.2 eV (0.87 on average) were 58% off, and 86% had the right sign. So rev-vdW-DF2 missed our pass mark (0.2 eV and 25%, with differences under 50% off and 85% right in sign). RPBE met it. Trends between faces are barely tested. No measured case had a halogen, a precursor or a large ligand, or was on Mo or a silicide.", "In all 26 whole reactions that were checked against tabulated enthalpies (of metal halides, carbonyls and RuO₄), all four methods put the way from the gaseous precursor to the film too far uphill, by a mean 1.6 to 1.9 eV a molecule (47% to 57% of the mean size). Their spread doesn't show this error, and how it's shared among the steps is unknown.", "A random 162 steps were searched again on PET-MAD alone, about three times as hard and from another seed. In rev-vdW-DF2 its top was over 0.1 eV lower (about 14% of a typical barrier) in 24, and that much higher in 11. Only 10 of the lower ones were converged saddles that lead to the products, and those were at most 0.5 eV lower.", "As a test of the program alone, VASP made r²SCAN+rVV10 single points on the same structures for 1099 steps of smaller fragments without spin. Its barriers differed from our DFT code's by a mean 0.004 eV (0.6% of their mean size), and by at most 0.03."], "outcome": "The top is a saddle that was converged on DFT's forces, with a negative curvature along its mode. DFT relaxations from its two sides gave the structures before and after it. Those could stop at 0.05 eV/Å, so either may be a shelf and no true minimum. It's the highest point of a path of several stages, not all of which DFT followed.", "top_above_the_reactants_eV": {"r²SCAN+rVV10": 2.01, "optB88-vdW": 2.12, "RPBE": 3.46}, "reaction_energy_eV": {"rev-vdW-DF2": 0.65, "r²SCAN+rVV10": 0.44, "optB88-vdW": 0.67, "RPBE": 1.7, "range": "1.26 eV, 146% of their mean size (0.23 eV without RPBE)", "signs": "agree"}, "rates": {"about": "By transition-state theory, at kT/h over the highest in free energy of the top and the two sides, with no tunnelling, diffusion or count of equivalent paths. Where two fragments meet, a constant is per site, and is to be multiplied by both coverages. The adsorbate's atoms vibrate harmonically on a rigid slab, with imaginary modes and those under 50 cm⁻¹ raised to that, which understates the entropy of what is loosely bound.", "°C": [200, 300, 400], "forward": {"rev-vdW-DF2_zero_point_change_to_the_top_eV": -0.06, "rev-vdW-DF2_prefactor_over_the_top_at_300_°C_per_s": "6.4e+10", "log10_rate_constant_per_s": {"rev-vdW-DF2": [-10.8, -7.0, -4.4], "r²SCAN+rVV10": [-10.0, -6.4, -3.8], "optB88-vdW": [-11.1, -7.3, -4.6], "RPBE": [-25.3, -19.0, -14.6], "range": [15.3, 12.6, 10.8], "range_without_RPBE": [1.1, 0.9, 0.8]}}, "backward": {"rev-vdW-DF2_zero_point_change_to_the_top_eV": -0.06, "rev-vdW-DF2_prefactor_over_the_top_at_300_°C_per_s": "1.4e+12", "log10_rate_constant_per_s": {"rev-vdW-DF2": [-2.6, 0.0, 1.8], "r²SCAN+rVV10": [-4.1, -1.2, 0.8], "optB88-vdW": [-2.7, -0.1, 1.7], "RPBE": [-6.0, -2.8, -0.6], "range": [3.4, 2.8, 2.4], "range_without_RPBE": [1.5, 1.2, 1.0]}}}, "in_rev-vdW-DF2": {"apart": {"Ir(hfac)*": "Ir to 3 Ir", "O*": "O to 3 Ir", "Ir*": "Ir to 3 Ir", "CF3C(O)2CHC(CF3)O*": "O to 1 Ir (×3); C to 1 Ir"}, "along_the_path": {"before": {"eV_against_the_top_on_the_structures_mesh": -0.49, "parting_Ir1–O7_Å": 2.19, "forming_C6–O16_Å": 1.38, "bonded": "Ir to 3 Ir; O to 1 Ir (×3); C to 1 Ir (×2)"}, "top": {"eV_against_the_top_on_the_structures_mesh": 0.0, "parting_Ir1–O7_Å": 3.02, "forming_C6–O16_Å": 1.41, "bonded": "Ir to 4 Ir; O to 1 Ir (×3); C to 1 Ir (×2)"}, "after": {"eV_against_the_top_on_the_structures_mesh": -0.43, "parting_Ir1–O7_Å": 3.68, "forming_C6–O16_Å": 1.4, "bonded": "Ir to 3 Ir; O to 1 Ir (×3); C to 1 Ir (×2)"}}, "at_the_top": {"bonds_to_the_slab_Å": {"Ir1–Ir(s)": [2.41, 2.42, 2.95, 3.06], "O2–Ir(s)": [2.1], "C3–Ir(s)": [2.12], "C4–Ir(s)": [2.23], "O7–Ir(s)": [2.02], "O16–Ir(s)": [2.0]}, "own_bonds_Å": {"O2–C3": 1.38, "C3–C4": 1.57, "C4–C6": 1.56, "C6–O7": 1.39, "C6–C8": 1.56, "C8–F9": 1.35, "C8–F10": 1.35, "C8–F11": 1.35, "C3–C12": 1.55, "C12–F13": 1.36, "C12–F14": 1.35, "C12–F15": 1.35, "C6–O16": 1.41}, "bader_charge_e": -1.48, "bader_charges_e": {"Ir1": 0.04, "O2": -0.9, "C3": 0.48, "C4": -0.13, "C6": 1.03, "O7": -0.93, "C8": 1.77, "F9": -0.62, "F10": -0.62, "F11": -0.62, "C12": 1.74, "F13": -0.64, "F14": -0.61, "F15": -0.64, "O16": -0.9}, "work_function_eV": {"clean": 5.75, "with_it": 5.97}, "d_band_centre_of_the_bonded_atoms_when_clean_eV": -2.13, "largest_move_of_a_slab_atom_Å": 0.16, "wavenumbers_cm-1": "53i 50 58 60 62 68 98 113 127 156 166 184 207 214 258 273 315 329 366 402 451 485 499 509 513 531 554 580 609 663 697 721 727 790 893 897 939 961 992 1047 1070 1087 1120 1125 1151 1201 1236 2987"}}, "notes": ["Whatever has over nine atoms other than H is in a wider cell than the rest. Each energy is taken against its own cell's clean slab."], "run_times": ["a search for a fragment's poses with the learned potential PET-MAD (165 atoms): 1,698 s on 16 vCPUs (AMD EPYC).", "a search for a step's saddles with the learned potential PET-MAD (166 atoms): 9,701 s on 16 vCPUs (AMD EPYC).", "rev-vdW-DF2 search for a saddle and its ends in our DFT code, with the learned potential PET-MAD choosing the steps (166 atoms): 3,327 s on 16 vCPUs (AMD EPYC).", "rev-vdW-DF2 relaxation of a slab in our DFT code (150 atoms): 177 s on 16 vCPUs (AMD EPYC).", "a run of our DFT code that needed more memory, 2 runs (150 to 166 atoms): 260 to 548 s each on 16 vCPUs (AMD EPYC, Intel Xeon).", "rev-vdW-DF2 single point on a slab in our DFT code, with a search for lower electronic states, 2 runs (150 to 166 atoms): 962 to 3,427 s each on 32 vCPUs (AMD EPYC, Intel Xeon).", "r²SCAN+rVV10 single point on a slab in our DFT code, with a search for lower electronic states, 2 runs (150 to 166 atoms): 475 to 772 s each on 16 vCPUs (AMD EPYC).", "optB88-vdW single point on a slab in our DFT code, with a search for lower electronic states, 2 runs (150 to 166 atoms): 189 to 459 s each on 16 vCPUs (AMD EPYC, Intel Xeon).", "RPBE single point on a slab in our DFT code, with a search for lower electronic states, 2 runs (150 to 166 atoms): 123 to 352 s each on 16 vCPUs (AMD EPYC, Intel Xeon).", "rev-vdW-DF2 single point on a slab in our DFT code, with a search for lower electronic states (150 atoms): 111 s on 16 vCPUs (AMD EPYC).", "searches for saddles and their ends with a learned potential, and not DFT (166 atoms): 12 s on one shared H100.", "rev-vdW-DF2 force constants of an adsorbate by finite differences in our DFT code, 3 runs (166 atoms): 1,584 to 4,418 s each on 16 vCPUs (AMD EPYC, Intel Xeon)."]}